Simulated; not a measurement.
{"formula": "Mn3Cr3O8", "space_group": "C2/m", "property": "refractive index and optical absorption", "method": {"name": "r²SCAN+U by independent particles, moved to HSE06's gap, without excitons, local fields, phonons or spin–orbit coupling", "program": "dft", "known_error": "We have no test on magnets, and in our tests on 54 other crystals with direct gaps over 1.2 eV, it missed the refractive index measured below the gap by 3% on average."}, "notes": ["The onsets share the error of HSE06's gap. In our tests on 44 magnetic insulators of 3d metals, HSE06 missed the measured gap, mostly an edge of absorption, by 0.7 eV on average, and was usually too wide.", "The remaining notes are on the crystal's structure and ground state.", "In our tests on oxides, the gap in r²SCAN with a U missed measured ones by 0.5 eV on average, and was about as often too wide as too narrow.", "r²SCAN+U can choose the wrong magnetic order, or give one to a crystal that really has none."], "caution": "Some of these results are doubtful; see the notes after them.", "structure": {"cell": {"a": 10.538, "b": 5.945, "c": 5.922, "beta": 124.95}, "sites": [["Mn", "2a", 0, 0, 0], ["Mn", "4i", 0.3784, 0, 0.6323], ["Cr", "2c", 0, 0, 0.5], ["Cr", "4e", 0.25, 0.25, 0], ["O", "4i", 0.2319, 0, 0.7546], ["O", "4i", 0.2518, 0, 0.2224], ["O", "8j", 0.0177, 0.2212, 0.773]], "relaxed_in": "r²SCAN+U (U = 1.7 eV on Mn and 1 eV on Cr)", "starting_structure": "a calculated one from the Materials Project"}, "values": {"refractive_index_at_long_wavelengths": 2.14, "electronic_permittivity": 4.56, "refractive_index_at_589_nm": 2.22, "refractive_index_at_589_nm_by_polarisation": {"nearly perpendicular to the bc plane": 2.13, "at 5° from c": 2.26, "along b": 2.27}, "birefringence_at_long_wavelengths": 0.1, "birefringence_at_589_nm": 0.139, "abbe_number": null, "onset_of_direct_absorption_at_1_per_μm_eV": 2.91, "onset_above_band_gap_eV": 0.33, "onset_of_direct_absorption_at_10_per_μm_eV": 3.22, "direct_absorption_at_589_nm_per_μm": 0, "efficiency_of_an_ideal_solar_cell_0.5_μm_thick_by_direct_absorption_percent": 6.0}, "ground_state": {"method": "r²SCAN+U", "program": "dft", "energy_above_hull_meV_per_atom": 9, "magnetic_order": "antiferromagnetic"}, "notes_on_the_results": {"notes": ["Every transition is moved up by 1.41 eV, which makes the least direct gap 2.66 eV, as in HSE06. The band gap in HSE06 is 2.57 eV, and without phonons nothing is absorbed between the two.", "The transition across r²SCAN+U's least direct gap is forbidden or nearly so: its Kane energy 2|p|²/m is under 0.01 eV. The first transition at that point whose mean Kane energy is 1 eV or more lies 2.77 eV higher.", "Some polarisation reaches 1 per μm at 2.87 eV, and at 2.99 eV all of them do, a spread of 0.12 eV. The first polarisation lies at 23° from c and the last at 13° from a, 89° apart.", "Up to 10 eV, the mean ε₂, smoothed, has peaks of 1.7 at 3.3 eV, 1.0 at 4.1 eV, 5.2 at 7.2 eV and 5.5 at 8.8 eV.", "The mean index rises by 0.0911 from 656 to 486 nm, for an Abbe number of 13.4, which doesn't count, since the crystal absorbs at or near those wavelengths.", "Sunlight (AM1.5G) offers 5.3 mA/cm² above the band gap of 2.57 eV, of which a film 500 nm thick on a mirror, with no reflection at its front, absorbs 2.9 by direct transitions. With only the radiative loss of a perfect absorber with that gap, a film's efficiency would be 6.0%. That is as uncertain as the absorption near the edge.", "The shift exceeds the gap that it corrects, so the strength of the absorption near the edge is uncertain. Where that absorption is strong, the index is uncertain too, even at long wavelengths. In a magnet one shift for all transitions is crude, and those within an ion's own shell, which colour many such crystals, are missing. Its magnetic order, with its orbitals, has less symmetry than the given structure, and so adds to any difference between polarisations. Domains, or warmth, would average that part out.", "The remaining notes are on the crystal's structure and ground state.", "In rougher runs, whose k-points may differ, another magnetic order has nearly the lowest one's energy, and a gap in r²SCAN+U that is about 0.4 eV narrower.", "In its magnetic order, a distortion shifts atoms by up to 0.01 Å, which is averaged out in the structure that is given."]}, "run_times": {"this_property": ["HSE06 single point with band energies (28 atoms, 24 k-points, bands at 4 k-points, spin-polarised): 78 s on 16 vCPUs (AMD EPYC).", "r²SCAN+U single point with independent-particle optics, 2 runs (28 atoms, 140 k-points, spin-polarised): 2.2 min (1 k-point for the optics, 95 empty bands) and 23 min (132 empty bands) on 16 vCPUs (AMD EPYC).", "Together these used 7.1 vCPU-hours."]}}